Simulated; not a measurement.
{"formula": "Sc3Al5", "space_group": "Cmcm", "property": "orbital make-up of the electronic states", "method": {"name": "r²SCAN, with Löwdin's projections of the states", "program": "our DFT code", "known_error": "In our tests on 61 crystals, our DFT code and VASP agreed within 0.05 eV on a centre and 1 point on a share nine times in ten, but another choice of orbitals often changes a share by 10 to 60% of itself, and typically moves a centre by 0.1 eV, or by 0.3 for an early metal's d and 0.7 for a metal's p."}, "notes": ["Our DFT code projects the states on free atoms' orbitals, made orthogonal by Löwdin's method, and our own script averages over energy, so counts and shares are approximate.", "A shell's centre is the mean energy of the middle 80% of its filled states, over all its element's atoms, and its marks are the means around their 10% and 90% points. Its count includes its share of the bonds, so a formally empty shell has one too.", "Energies are from the Fermi level, and states are counted down to −17 eV. A shell may have gaps between its marks, so its centre is a mean and needn't be a level. Weight in a distant band can pull a mark far out, and the centre too.", "Densities of states are of both spins, and are converged to about 5%, except beside narrow peaks and in dips. Those at the Fermi level are averaged over about 0.1 eV, so beside a steep edge they take in its tail.", "The rest of the states lies in shells that aren't named, such as most elements' outer s, or in no orbital, as between the atoms. Most metals' empty p shells aren't projected on, so their neighbours' counts and shares take in part of that weight.", "The d shell of Sc is wide enough to take in part of the neighbours' states, so its weight in the filled states and at the Fermi level can be too high."], "structure": {"cell": {"a": 8.936, "b": 7.184, "c": 9.32}, "sites": [["Sc", "4c", 0, 0.1165, 0.25], ["Sc", "8e", 0.2937, 0, 0], ["Al", "4c", 0, 0.5077, 0.25], ["Al", "8f", 0, 0.1932, 0.5499], ["Al", "8g", 0.2156, 0.7866, 0.25]], "relaxed_in": "r²SCAN", "starting_structure": "a calculated one from the Alexandria database"}, "values": {"filled_shells": {"Sc 3d": {"electrons_per_atom": 2.0, "centre_eV": -1.54, "lower_mark_eV": -4.5, "upper_mark_eV": -0.2}, "Al 3p": {"electrons_per_atom": 2.3, "centre_eV": -2.87, "lower_mark_eV": -6.6, "upper_mark_eV": -0.7}}, "states_at_the_fermi_level_per_eV_per_atom": 0.51, "mean_states_per_eV_per_atom_in_ranges_from_the_fermi_level": {"−1.5 to 0 eV": 0.58, "−0.3 to 0 eV": 0.54, "0 to 0.3 eV": 0.51, "0 to 1.5 eV": 0.51}, "shares_at_the_fermi_level_percent": {"Sc 3d": 58, "Al 3p": 32, "the rest": 9}, "states_at_the_fermi_level_per_eV_per_atom_of_its_element": {"Sc 3d": 0.79, "Al 3p": 0.26}}, "ground_state": {"method": "r²SCAN", "program": "our DFT code", "energy_above_hull_meV_per_atom": 53, "magnetic_order": "none"}, "notes_on_the_results": {"notes": ["Within 1.5 eV of the Fermi level the density of states, per eV and atom and averaged over about 0.1 eV, is highest (0.86) at the upper end of that range. Within 1.5 eV of the Fermi level it is lowest (0.27) at +1.05 eV."]}, "run_times": {"this_property": ["Our DFT code, r²SCAN single point with density of states (16 atoms, 196 k-points, 1,008-point k-mesh for the density of states): 26 s on 16 vCPUs (AMD EPYC)."]}}